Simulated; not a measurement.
{"reaction": "Hf(MeCp)(OiPr)3 → Hf(MeCp)(OiPr)2 + OiPr", "what": "Loss of OiPr from triisopropoxo(methylcyclopentadienyl)hafnium as a radical, in the gas", "ligands": {"MeCp": "methylcyclopentadienyl", "OiPr": "isopropoxo"}, "about": "Each species is calculated as one uncharged molecule in vacuum, in its lowest form found, whatever its form in a real solid, liquid or vapour. Molecules are chosen to fill series, and some have never been made.", "series": ["Loss of OiPr from M(MeCp)(OiPr)3 as a radical, in the gas", "Loss of X from Hf(MeCp)X3 as a radical, in the gas", "Loss of OiPr from Hf(OiPr)3Z as a radical, in the gas"], "method": {"program": "The DFT code, in Gaussian basis sets, with all electrons and scalar relativity (X2C).", "structures": "Shapes, conformers and spins were searched with the learned potential OrbMol-v2. The lowest few of each spin were then relaxed in PBE0-D3(BJ), which also gave the harmonic vibrations. That used x2c-TZVPPall on C and H, and the energies' basis on other atoms.", "energies": "Single points on those structures, each with a search for lower electronic states, in x2c-TZVPPall (quadruple zeta from K on) with added diffuse functions, and with no counterpoise correction. Open shells are unrestricted, and so is a singlet where that lowers it. Each species has the spin that is lowest in ωB97M-V, which is the main method. ωB97M(2) is a double hybrid. Its second-order term can fail badly for a partly filled d shell, above all in the first row.", "thermal_terms": "An ideal gas at 1 bar, of rigid rotors with PBE0-D3(BJ)'s unscaled harmonic vibrations. The entropy of modes under about 100 cm⁻¹ is damped by Grimme's formula. Only one conformer counts, so entropies and free energies of floppy molecules are rough. All the methods share these terms, and the spin–orbit shift.", "charges_and_bond_orders": "Intrinsic charges and spin populations come from the DFT code's own form of intrinsic atomic orbitals, and bond orders are Wiberg–Mayer indices in similar orbitals.", "spin_orbit_coupling": "Its shift is that of self-consistent two-component PBE0, in a triple-zeta basis with spin–orbit core potentials on heavy atoms. A light degenerate radical has its first-order lowering instead, and a free F, Cl or Br atom has its hydride's shift plus that lowering (an atom's from the DFT code's built-in PBE atom)."}, "check_against_measurements": "This reaction counts as unchecked, as the check had too few cases like it. On 30 measured transition metals' bond enthalpies (nearly all to F, Cl or methyl, and none of them to Zr or Hf), ωB97M-V is off by a mean of 18 kJ/mol (4.8%), and passes the marks that were set beforehand.", "check_of_the_search": "Of 139 random reactions that were searched again, with 2.5 times the effort and other random starts, 0 of 263 species and 2 of 32 saddles came out over 4 kJ/mol lower. The largest fall in a barrier was 41 kJ/mol (13%). The reaction enthalpies moved by a mean of 0.1 kJ/mol (0.04%). That leaves out 1 whose repeat hadn't ended.", "products_less_reactants": {"enthalpy_at_298_K_kJ_per_mol": {"ωB97M-V": 476.8, "PBE0-D3(BJ)": 454.5, "r²SCAN-D4": 452.8, "ωB97M(2)": 480.1}, "agreement": "The 4 values agree on its sign. They span 27 kJ/mol, or 6% of ωB97M-V's.", "its_parts_kJ_per_mol": {"ωB97M-V electronic energy": 486.6, "spin–orbit shift": 0.0, "PBE0-D3(BJ) zero-point energy": -9.5, "heating to 298 K": -0.4}, "PBE0-D3(BJ)_entropy_at_298_K_J_per_mol_K": 193, "ωB97M-V_Gibbs_energy_at_1_bar_kJ_per_mol": {"298 K": 419, "500 K": 378, "700 K": 336}, "D3(BJ)_dispersion's_part_of_PBE0's_value_kJ_per_mol": 21.9}, "the_broken_bond_in_PBE0-D3(BJ)": {"ligand": "OiPr", "distances_Å": {"Hf–O": 1.925}, "bond_order": 0.98, "relaxed_force_constant_N_per_m": 350, "ligand's_intrinsic_charge_e": -0.36, "ligand's_Bader_charge_e": -0.66, "electronic_energy_to_part_the_unrelaxed_fragments_kJ_per_mol": 506, "their_relaxation_afterwards_kJ_per_mol": {"the rest": -37, "the ligand": -5}}, "ceilings_on_the_rate": {"method": "A rough ceiling, as no path was searched: the equilibrium constant, times the rate at which the two products would rejoin if every collision of hard spheres 5 Å across did so, and at most kT/h. A barrier to rejoining, a change of spin or the need to line up makes the real rate lower, perhaps by powers of ten. It's the forward rate alone, in the high-pressure limit, so a small molecule at a reactor's pressure can be far slower, and a surface far faster. The rates aren't checked against measurements, and an error of 10 kJ/mol changes one 8-fold at 300 °C. The methods share their entropies, whose error can be tenfold too, and isn't in the spread.", "200 °C": {"log10_of_the_rate_per_s": {"ωB97M-V": -32.6, "PBE0-D3(BJ)": -30.1, "r²SCAN-D4": -29.9, "ωB97M(2)": -32.9}, "spread_across_methods_in_powers_of_ten": 3.0, "in_ωB97M-V": {"set_by": "the products' parting", "ΔH_kJ_per_mol": 475, "log10_of_the_prefactor_of_exp(−ΔH/RT)_per_s": 19.9}}, "300 °C": {"log10_of_the_rate_per_s": {"ωB97M-V": -23.4, "PBE0-D3(BJ)": -21.3, "r²SCAN-D4": -21.2, "ωB97M(2)": -23.7}, "spread_across_methods_in_powers_of_ten": 2.5, "in_ωB97M-V": {"set_by": "the products' parting", "ΔH_kJ_per_mol": 474, "log10_of_the_prefactor_of_exp(−ΔH/RT)_per_s": 19.8}}, "400 °C": {"log10_of_the_rate_per_s": {"ωB97M-V": -16.9, "PBE0-D3(BJ)": -15.2, "r²SCAN-D4": -15.0, "ωB97M(2)": -17.1}, "spread_across_methods_in_powers_of_ten": 2.1, "in_ωB97M-V": {"set_by": "the products' parting", "ΔH_kJ_per_mol": 473, "log10_of_the_prefactor_of_exp(−ΔH/RT)_per_s": 19.8}}}, "species": [{"species": "Hf(MeCp)(OiPr)3", "name": "triisopropoxo(methylcyclopentadienyl)hafnium", "formula": "C15H28HfO3", "spin": "singlet", "starts_relaxed": {"by the learned potential": 48, "by DFT, until clearly higher": 2}, "in_PBE0-D3(BJ)": {"bonds_to_the_centre": [{"ligand": "MeCp", "count": 1, "binds": "by 5 of its 5 possible donor atoms", "distances_Å": {"Hf–C": [2.507, 2.521, 2.527, 2.531, 2.542]}, "sum_of_those_bonds'_orders": 1.02, "ligand's_intrinsic_charge_e": -0.38}, {"ligand": "OiPr", "count": 3, "distances_Å": {"Hf–O": 1.923}, "bond_order": 0.99, "relaxed_force_constant_N_per_m": 363, "ligand's_intrinsic_charge_e": -0.35}], "angles_degrees": {"MeCp–Hf–O": [112, 114, 116], "O–Hf–O": [105]}, "centre's_charge_e": {"intrinsic": 1.47, "Bader": 2.56}, "dipole_moment_D": 0.79, "highest_filled_level_eV": -6.57, "orbital_gap_eV": 6.34, "zero_point_energy_kJ_per_mol": 1063.8, "entropy_at_298_K_J_per_mol_K": 716, "strongest_harmonic_infrared_bands_[cm⁻¹,km/mol]": [[811, 125], [1049, 282], [1209, 1089], [1248, 152], [3127, 268]], "atoms_Å": "Hf 0.000 0.000 0.000; C -0.931 -0.284 -2.311; C -1.337 1.010 -1.911; C -0.925 2.299 -2.536; C -2.231 0.849 -0.830; C -2.403 -0.535 -0.588; C -1.602 -1.236 -1.504; H -0.233 -0.506 -3.105; H 0.103 2.254 -2.899; H -0.994 3.123 -1.827; H -1.570 2.536 -3.386; H -2.703 1.651 -0.282; H -3.017 -0.972 0.185; H -1.492 -2.307 -1.565; C 1.097 -3.749 0.478; C 1.835 -2.702 -0.337; C 1.876 -3.054 -1.813; O 1.251 -1.452 -0.153; H 0.068 -3.846 0.121; H 1.582 -4.724 0.398; H 1.068 -3.459 1.529; H 2.870 -2.644 0.031; H 0.862 -3.143 -2.211; H 2.391 -4.003 -1.975; H 2.398 -2.277 -2.375; C 0.719 3.629 1.075; C 1.574 2.878 0.070; C 3.027 2.813 0.502; O 1.082 1.588 -0.110; H 0.746 3.120 2.041; H 1.076 4.652 1.209; H -0.320 3.668 0.740; H 1.523 3.406 -0.894; H 3.108 2.307 1.467; H 3.453 3.815 0.597; H 3.615 2.254 -0.227; C -1.209 0.877 3.928; C -1.499 -0.186 2.884; C -1.418 -1.587 3.462; O -0.602 -0.060 1.827; H -1.271 1.872 3.484; H -0.201 0.742 4.327; H -1.921 0.819 4.754; H -2.519 -0.026 2.502; H -2.134 -1.719 4.275; H -1.629 -2.331 2.690; H -0.414 -1.774 3.848"}}, {"species": "Hf(MeCp)(OiPr)2", "name": "diisopropoxo(methylcyclopentadienyl)hafnium", "formula": "C12H21HfO2", "spin": "doublet", "⟨S²⟩_in_ωB97M-V": 0.752, "starts_relaxed": {"by the learned potential": 40, "by DFT, until clearly higher": 2}, "in_PBE0-D3(BJ)": {"bonds_to_the_centre": [{"ligand": "MeCp", "count": 1, "binds": "by 5 of its 5 possible donor atoms", "distances_Å": {"Hf–C": [2.469, 2.472, 2.472, 2.522, 2.54]}, "sum_of_those_bonds'_orders": 1.17, "ligand's_intrinsic_charge_e": -0.41}, {"ligand": "OiPr", "count": 2, "distances_Å": {"Hf–O": 1.914}, "bond_order": 1.04, "relaxed_force_constant_N_per_m": 393, "ligand's_intrinsic_charge_e": -0.34}], "angles_degrees": {"MeCp–Hf–O": [122, 126], "O–Hf–O": [113]}, "centre's_charge_e": {"intrinsic": 1.08, "Bader": 2.0}, "centre's_intrinsic_spin_population": 0.98, "dipole_moment_D": 0.31, "highest_filled_level_eV": -4.05, "orbital_gap_eV": 3.08, "zero_point_energy_kJ_per_mol": 806.4, "entropy_at_298_K_J_per_mol_K": 608, "strongest_harmonic_infrared_bands_[cm⁻¹,km/mol]": [[1051, 191], [1212, 674], [1236, 210], [3125, 118], [3132, 124]], "atoms_Å": "Hf 0.000 0.000 0.000; C 1.873 1.598 0.224; C 1.661 1.136 1.551; C 1.213 1.965 2.707; C 1.961 -0.236 1.568; C 2.370 -0.635 0.269; C 2.355 0.515 -0.550; H 1.757 2.618 -0.108; H 0.789 1.345 3.498; H 0.458 2.694 2.408; H 2.054 2.518 3.134; H 1.861 -0.887 2.425; H 2.694 -1.623 -0.019; H 2.602 0.549 -1.600; C -1.511 -1.291 3.464; C -2.239 -0.543 2.362; C -2.803 0.778 2.848; O -1.382 -0.323 1.284; H -2.187 -1.523 4.290; H -1.097 -2.224 3.081; H -0.690 -0.683 3.852; H -3.071 -1.168 2.008; H -3.309 1.299 2.034; H -3.519 0.621 3.658; H -1.998 1.418 3.217; C 0.320 0.078 -3.988; C -0.896 -0.298 -3.161; C -1.366 -1.711 -3.450; O -0.612 -0.162 -1.803; H 1.145 -0.606 -3.773; H 0.642 1.094 -3.753; H 0.098 0.025 -5.056; H -1.712 0.397 -3.403; H -0.570 -2.424 -3.221; H -1.641 -1.824 -4.500; H -2.232 -1.957 -2.835"}}, {"species": "OiPr", "name": "isopropoxyl radical", "formula": "C3H7O", "smiles": "CC(C)[O]", "spin": "doublet", "⟨S²⟩_in_ωB97M-V": 0.754}], "run_times": ["search over shapes, conformers and spins, with the learned potential OrbMol-v2, 3 runs (11 to 47 atoms): 14 to 659 s each on 4 vCPUs (AMD EPYC).", "PBE0-D3(BJ) relaxations and vibrations, in the DFT code (47 atoms): 990 s on 32 vCPUs (AMD EPYC).", "single points in four functionals, with PBE0's charges and bond orders, in the DFT code (47 atoms): 298 s on 32 vCPUs (AMD EPYC).", "PBE0-D3(BJ) relaxations and vibrations, in the DFT code (36 atoms): 1,685 s on 16 vCPUs (AMD EPYC).", "single points in four functionals, with PBE0's charges and bond orders, in the DFT code (36 atoms): 529 s on 16 vCPUs (AMD EPYC).", "PBE0-D3(BJ) relaxations and vibrations, in the DFT code (11 atoms): 35 s on 4 vCPUs (AMD EPYC).", "single points in four functionals, with PBE0's charges and bond orders, in the DFT code (11 atoms): 49 s on 4 vCPUs (AMD EPYC).", "PBE0 single points without and with spin–orbit coupling, in the DFT code, 2 runs (36 to 47 atoms): 74 to 374 s each on 16 vCPUs (AMD EPYC, Intel Xeon).", "PBE0 single points without and with spin–orbit coupling, in the DFT code (11 atoms): 33 s on 4 vCPUs (AMD EPYC).", "PBE0-D3(BJ) single points of the two unrelaxed fragments, in the DFT code (36 atoms): 52 s on 16 vCPUs (Intel Xeon)."]}